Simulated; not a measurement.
{"formula": "ZnTe", "space_group": "P6_3mc", "property": "lattice thermal conductivity", "of": {"temperature_K": 600}, "method": {"name": "the phonons' Boltzmann equation with three-phonon, four-phonon and isotope scattering, and wave-like tunnelling between branches, on forces from r²SCAN+rVV10", "program": "The DFT code, phono3py 4.13 and FourPhonon 1.3, with our own scripts for the force constants", "known_error": "In our tests near 300 K, some in PBEsol, crystals that were too anharmonic for this method or had imaginary modes came out at 0.3 to 4 times the measured value."}, "notes": ["Wavevectors q are in the reciprocal axes of the conventional cell.", "The values leave out spin–orbit coupling.", "The remaining notes are on the crystal's structure and ground state.", "A real form can lie above another if it is made at high pressure or temperature. DFT can also misrank two forms, as r²SCAN puts rutile above anatase, and hcp Co above bcc.", "The gap in r²SCAN+rVV10 is typically 20 to 30% too narrow, by our tests.", "With spin–orbit coupling a gap in r²SCAN+rVV10 is usually too narrow, so it needn't be nearer the real one than the gap without."], "caution": "Some of these results are doubtful; see the notes after them.", "values": {"conductivity_W_per_m_K": null}, "structure": {"cell": {"a": 4.288, "c": 7.065}, "sites": [["Zn", "2b", "1/3", "2/3", 0], ["Te", "2b", "1/3", "2/3", 0.3732]], "relaxed_in": "r²SCAN+rVV10", "starting_structure": "a measured one from the Crystallography Open Database"}, "ground_state": {"method": "r²SCAN+rVV10", "program": "dft", "energy_above_hull_meV_per_atom": 6, "magnetic_order": "none"}, "notes_on_the_results": {"notes": ["The conductivity isn't settled, since in displacements as large as thermal motion's at 600 K the cubic forces are 30.5% of the harmonic ones, and we trust force constants of the lattice at rest only up to 30%. Its phonons' widths are on average 2.9% of their frequencies. The fitted force constants give no imaginary phonon.", "The solution itself came to 6.94 W/(m K), as a mean over directions. That and the figures below may be far off, and count as no values. In our tests, crystals that were too anharmonic mostly came out at 0.4 to 0.9 times their measured conductivities, but CuI at 4 times. The force constants were fitted to the forces in 108 randomly displaced supercells, with Born charges found by perturbation theory with r²SCAN.", "By direction, the solution came to 6.83 W/(m K) in the plane of a and b, and 7.14 along c.", "The heat capacity is 1.46 MJ/(m³ K). In displacements as large as classical thermal motion's, the cubic forces are 30% of the harmonic ones. The strongest bonds set that figure, which says little of a loosely held atom. Over all the modes, most of which carry little heat, the phonons' widths are on average 2.9% of their frequencies, and would be 1.2% without four-phonon scattering. Four-phonon collisions make 35% of the scattering of those that carry the heat.", "Half of the heat is carried by phonons below 33 cm⁻¹, and nine tenths below 84, in a spectrum that reaches 208 and whose widest gap runs from 139 to 163. Half is carried by free paths of over 130 nm, in modes that hold 1.0% of the heat capacity. Half is carried by phonons that are faster than 1.9 km/s, and half by those that live longer than 60 ps. These medians follow whichever modes still carry the heat, so more scattering can raise them.", "By frequency, 20% of the heat is carried below 20 cm⁻¹, and from there, in steps of 10 cm⁻¹, the shares are 24, 19, 8, 9, 5, 4, 4 and 3%, with 4% above 100. By branch, counted from the lowest at each wavevector, the first 6 carry 26, 30, 21, 6, 15 and 1%, and the other 6 together 1%.", "These are the 8 modes with the largest shares of the heat on this mesh of 3,971 wavevectors, each with its number of equivalent wavevectors, its frequency, speed and lifetime, and their joint share: branch 3 at q = (1/19, 0, 1/11), ×12, 24 cm⁻¹, 3.7 km/s, 150 ps, 5.1%; branch 3 at q = (1/19, 0, 0), ×6, 18 cm⁻¹, 3.8 km/s, 220 ps, 4.7%; branch 2 at q = (1/19, 0, 1/11), ×12, 15 cm⁻¹, 2.3 km/s, 170 ps, 2.3%; branch 3 at q = (0, 0, 1/11), ×2, 19 cm⁻¹, 4.3 km/s, 220 ps, 2.0%; branch 2 at q = (2/19, 1/19, 1/11), ×24, 26 cm⁻¹, 1.9 km/s, 130 ps, 1.8%; branch 2 at q = (1/19, 1/19, 1/11), ×12, 19 cm⁻¹, 2.1 km/s, 180 ps, 1.7%; branch 1 at q = (2/19, 1/19, 1/11), ×24, 25 cm⁻¹, 1.8 km/s, 140 ps, 1.6%; branch 1 at q = (1/19, 0, 1/11), ×12, 12 cm⁻¹, 1.9 km/s, 160 ps, 1.4%. The modes nearest Γ also stand for the longer waves that the mesh misses, so their shares, and those of the lowest frequencies, depend on the mesh. The four-phonon rates are sampled at random, so the lifetime and share of a mode that is scattered mostly that way can be far off.", "It would be 63% higher without four-phonon scattering, 1% higher with one isotope of each element, and 1% lower by relaxation times, which treat every collision as resisting the flow. Tunnelling between modes gives 1% of it, or 0.07 W/(m K), which is left out of the shares of the heat above. Tunnelling isn't calculated again for any figure in grains, with one isotope or without four-phonon scattering. Our own correction for the longest sound waves, which phono3py's mesh samples poorly, gives 8% of the conductivity. In grains of 100 nm, whose walls scatter every phonon, it is 3.49 W/(m K), or 50% as much.", "A separate calculation of its harmonic spectrum, by frozen waves, found no imaginary mode at its own wavevectors.", "The remaining notes are on the crystal's structure and ground state.", "The crystal lies 6 meV per atom above another structure of this formula, a measured one (COD 1540181) in space group F-43m."]}, "run_times": {"this_property": ["Drawing of randomly displaced supercells: 1 s on 4 vCPUs (Intel Xeon).", "r²SCAN+rVV10 single point, 56 runs: from 8 s (32 atoms, 2×2×2 k-mesh) to 15 s (32 atoms, 18 k-points) on 16 vCPUs (AMD EPYC), summing to 9.3 min.", "r²SCAN+rVV10 single point, 56 runs: from 7 s (16 atoms, 2×2×2 k-mesh) to 20 s (28 atoms, 8 k-points) on 4 vCPUs (AMD EPYC), summing to 14 min.", "r²SCAN DFPT permittivity and Born charges with their ground state (4 atoms, 196 k-points, 600-point k-mesh for the density and further k-points of its own for the field's response): 37 s on 4 vCPUs (AMD EPYC).", "phono3py and FourPhonon, phonon Boltzmann transport with three-phonon scattering and randomly sampled four-phonon processes, after a fit of force constants to given forces (4 atoms, 3,971 three-phonon q-points): 3.0 min on 16 vCPUs (AMD EPYC).", "Together these used 4.2 vCPU-hours."]}}